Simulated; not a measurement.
{"material": "Ba(110) on Ta-ended Ta₂N(10−11) (ε-Fe₂N structure)", "family": "metal films on conducting carbides and nitrides", "design": {"metal": "Ba(110)", "substrate": "Ta2N(10-11):Ta"}, "interface": "Ba(110) on Ta-ended Ta₂N(10−11) (ε-Fe₂N structure)", "metal_structure": "bcc", "model": "A clean film on a clean face, at 0 K. It is strained to a common cell with at least six of its atoms to a layer, and never to a smaller one or a multiple of that, even where the two lattices match, so it usually meets the face at many different sites. The work of adhesion is the work to part them, or twice the metal's surface energy if that is less. The contact angle follows from it by the Young–Dupré equation.", "method": "r²SCAN+rVV10 with PAW at 450 eV, in the DFT code. The learned potential PET-MAD searched for the face's reconstruction and the film's placing, and DFT relaxed the lowest that it found, with the ceramic's lower half held and the film's outer layers rigid. There is no dipole correction. Each material's crystal and surface energy, and an insulator's band edges, were calculated once beforehand, and aren't among this design's timed runs.", "check_against_measurements": {"summary": "The work of adhesion was compared with published wetting, mostly read at second hand (Samsonov 1980, Xiao 1996, Nicholas 1998, Frage 2002, and others). Nearly all is of liquid drops, whose works were divided by 0.78, the median ratio of the liquids' measured tensions to the calculated surface energies. Only six pairs on these crystals were scored, too few for a verdict. Changes between Ag, Cu, Co and Ni on TiN were 0.89 J/m² off, against 1.68 for predicting none. The one change of substrate was 2.7 J/m² off, against a single doubtful angle for Co on ZrN, so the least change is supported only for a change of metal. On TiN and TiC, Ag, Cu, Co and Sn came out 0.5 to 1.2 J/m² too high. Pairs that reacted in the laboratory or were disputed were left out, though some are allowed here, such as Co on TiC. The angle was not scored, and the height is unchecked. Those six are all on the rock salt structure. Two that were found later, Cu on Mo₂C and Ag on Ti₂SnC, were missed by 0.1 and 0.2 J/m². The second was calculated to wet fully, so its value is just twice silver's surface energy. The other structures are unchecked, as are films of Sb, Bi and compounds.", "properties": {"work of adhesion": {"bar": "missed, with an error in a change of 1.30 J/m² where at most 0.45 was allowed, on 4 independent changes where 8 were needed", "least_change_taken_as_resolved": "1.5 J/m²"}}}, "warnings": ["This face's ending names its highest atoms, or an ionic crystal's highest cation, which needn't make up its whole outer plane."], "caution": "Some of these results are doubtful; see the notes after them.", "work_of_adhesion_J_per_m2": 0.8, "work_to_part_J_per_m2": 2.25, "work_to_part_before_sides_relax_J_per_m2": 2.76, "work_to_part_by_PET_MAD_J_per_m2": 1.83, "given_back_as_sides_relax_J_per_m2": {"film": 0.46, "ceramic": 0.05}, "contact_angle_degrees": 0, "metal_surface_energy_J_per_m2": 0.4, "ceramic_surface_energy_mean_of_both_faces_J_per_m2": 3.28, "first_layer_above_highest_ceramic_atom_angstrom": 1.95, "first_layer_to_nearest_ceramic_atom": {"Ba–Ta": {"least_angstrom": 3.32, "mean_angstrom": 3.42, "film_atoms": 8, "film_atoms_near_the_least": 8, "near_means_within_angstrom": 0.35}, "Ba–N": {"least_angstrom": 2.92, "mean_angstrom": 3.62, "film_atoms": 8, "film_atoms_near_the_least": 4, "near_means_within_angstrom": 0.35}}, "in_the_top_angstrom_of_a_cell_of_the_bare_face": "3 Ta", "area_angstrom2": 141.8, "film_principal_strains": [0.0227, -0.0229], "angle_as_laid_between_film_shortest_in_plane_bond_and_face_shortest_repeat_degrees": 34.8, "k_mesh": [4, 2, 1], "crystals": ["Ta₂N is indexed in P-31m, with a = 5.279 Å, c = 4.921 Å, as DFT relaxed it. It started from the Materials Project's entry mp-1079438, which PET-MAD relaxed first."], "structure_relaxed_by_PET_MAD": {"cell_angstrom": [[5.286, 4.913, 0.0], [-13.009, 14.74, 0.0], [0.0, 0.0, 33.234]], "elements": ["Ta", "Ta", "Ta", "Ta", "Ta", "Ta", "Ta", "Ta", "Ta", "Ta", "Ta", "Ta", "N", "N", "N", "N", "Ta", "Ta", "Ta", "Ta", "N", "N", "N", "N", "Ta", "Ta", "Ta", "Ta", "N", "N", "N", "N", "Ta", "Ta", "Ta", "Ta", "Ta", "Ta", "Ta", "Ta", "Ta", "Ta", "Ta", "Ta", "Ta", "Ta", "Ta", "Ta", "N", "N", "N", "N", "Ta", "Ta", "Ta", "Ta", "N", "N", "N", "N", "Ta", "Ta", "Ta", "Ta", "N", "N", "N", "N", "Ta", "Ta", "Ta", "Ta", "Ta", "Ta", "Ta", "Ta", "Ta", "Ta", "Ta", "Ta", "Ta", "Ta", "Ta", "Ta", "N", "N", "N", "N", "Ta", "Ta", "Ta", "Ta", "N", "N", "N", "N", "Ta", "Ta", "Ta", "Ta", "N", "N", "N", "N", "Ta", "Ta", "Ta", "Ta", "Ba", "Ba", "Ba", "Ba", "Ba", "Ba", "Ba", "Ba", "Ba", "Ba", "Ba", "Ba", "Ba", "Ba", "Ba", "Ba", "Ba", "Ba", "Ba", "Ba", "Ba", "Ba", "Ba", "Ba", "Ba", "Ba", "Ba", "Ba", "Ba", "Ba", "Ba", "Ba"], "positions_angstrom": [[-6.059, 13.08, 14.531], [-4.15, 8.185, 14.517], [-2.229, 3.275, 14.53], [-8.007, 17.992, 14.542], [-8.627, 12.582, 14.09], [-6.707, 7.658, 14.092], [0.51, 7.66, 14.083], [2.442, 2.758, 14.09], [-5.672, 15.777, 13.698], [-3.743, 10.87, 13.677], [-1.82, 5.95, 13.677], [0.111, 1.034, 13.691], [-8.855, 10.646, 13.432], [-1.642, 10.637, 13.421], [0.279, 5.723, 13.428], [-10.795, 15.558, 13.432], [-6.748, 10.542, 13.142], [-4.821, 5.627, 13.138], [2.386, 5.632, 13.148], [-8.685, 15.462, 13.142], [-5.301, 12.109, 12.839], [-3.376, 7.193, 12.838], [-1.446, 2.278, 12.852], [-7.232, 17.02, 12.855], [-11.049, 13.657, 12.608], [-3.832, 13.663, 12.6], [-1.905, 8.742, 12.586], [0.025, 3.826, 12.603], [-8.918, 13.523, 12.239], [-6.99, 8.606, 12.237], [0.225, 8.605, 12.231], [2.158, 3.695, 12.239], [-6.777, 13.383, 11.918], [-4.851, 8.463, 11.912], [-2.918, 3.549, 11.916], [-8.708, 18.295, 11.922], [-9.115, 11.548, 11.388], [-1.898, 11.545, 11.385], [0.031, 6.63, 11.384], [-11.047, 16.458, 11.388], [-4.821, 11.34, 10.896], [-2.892, 6.425, 10.895], [-0.96, 1.513, 10.902], [-6.75, 16.255, 10.903], [-9.113, 14.386, 10.271], [-7.183, 9.473, 10.269], [0.034, 9.472, 10.265], [1.966, 4.56, 10.271], [-6.963, 14.279, 9.996], [-5.033, 9.366, 9.996], [-3.102, 4.453, 9.996], [4.115, 4.453, 9.996], [-12.043, 14.174, 9.728], [-4.826, 14.174, 9.728], [-2.895, 9.261, 9.728], [-0.965, 4.348, 9.728], [-8.641, 10.784, 9.438], [-1.424, 10.784, 9.438], [0.506, 5.871, 9.438], [-10.572, 15.697, 9.438], [-7.18, 12.318, 9.107], [-5.249, 7.405, 9.107], [1.968, 7.405, 9.107], [-9.111, 17.231, 9.107], [-5.054, 12.238, 8.883], [-3.124, 7.325, 8.883], [-1.193, 2.412, 8.883], [-6.985, 17.151, 8.883], [-10.132, 12.102, 8.646], [-2.916, 12.102, 8.646], [-0.985, 7.188, 8.646], [0.946, 2.275, 8.646], [-5.196, 10.282, 8.083], [-3.265, 5.369, 8.083], [3.951, 5.369, 8.083], [-7.127, 15.196, 8.083], [-8.314, 9.999, 7.452], [-1.098, 9.999, 7.452], [0.833, 5.086, 7.452], [-10.245, 14.912, 7.452], [-5.261, 13.086, 6.89], [-3.331, 8.173, 6.89], [-1.4, 3.26, 6.89], [-7.192, 17.999, 6.89], [-10.344, 12.981, 6.614], [-3.127, 12.981, 6.614], [-1.196, 8.068, 6.614], [0.734, 3.155, 6.614], [-8.208, 12.971, 6.505], [-6.277, 8.058, 6.505], [0.939, 8.058, 6.505], [2.87, 3.144, 6.505], [-6.653, 14.442, 6.042], [-4.723, 9.529, 6.042], [-2.792, 4.616, 6.042], [4.425, 4.616, 6.042], [-5.164, 15.969, 5.957], [-3.233, 11.056, 5.957], [-1.303, 6.143, 5.957], [0.628, 1.229, 5.957], [-8.397, 11.155, 5.5], [-1.181, 11.155, 5.5], [0.75, 6.242, 5.5], [-10.328, 16.068, 5.5], [-6.352, 10.836, 5.64], [-4.422, 5.922, 5.64], [2.795, 5.922, 5.64], [-8.283, 15.749, 5.64], [-7.319, 15.439, 16.896], [-5.426, 19.315, 16.187], [-9.442, 20.416, 16.866], [-7.449, 24.134, 16.218], [-14.562, 24.157, 16.11], [-11.393, 25.487, 16.885], [-18.383, 25.399, 16.868], [-3.439, 14.37, 16.192], [-5.035, 12.895, 20.652], [-3.965, 17.155, 20.28], [-8.298, 16.647, 20.687], [-7.155, 20.863, 20.601], [-11.492, 20.182, 20.778], [-10.39, 24.313, 20.692], [-14.75, 23.769, 20.579], [-13.73, 28.065, 20.545], [-6.589, 14.679, 24.192], [-5.572, 18.978, 24.192], [-9.841, 18.364, 24.192], [-8.824, 22.663, 24.192], [-13.093, 22.049, 24.192], [-12.076, 26.348, 24.192], [-16.346, 25.734, 24.192], [-2.32, 15.294, 24.192], [-4.963, 12.837, 27.734], [-3.946, 17.136, 27.734], [-8.215, 16.522, 27.734], [-7.198, 20.821, 27.734], [-11.467, 20.207, 27.734], [-10.45, 24.506, 27.734], [-14.719, 23.892, 27.734], [-13.702, 28.19, 27.734]]}, "structure_relaxed_by_DFT": {"cell_angstrom": [[5.286, 4.913, 0.0], [-13.009, 14.74, 0.0], [0.0, 0.0, 33.234]], "elements": ["Ta", "Ta", "Ta", "Ta", "Ta", "Ta", "Ta", "Ta", "Ta", "Ta", "Ta", "Ta", "N", "N", "N", "N", "Ta", "Ta", "Ta", "Ta", "N", "N", "N", "N", "Ta", "Ta", "Ta", "Ta", "N", "N", "N", "N", "Ta", "Ta", "Ta", "Ta", "Ta", "Ta", "Ta", "Ta", "Ta", "Ta", "Ta", "Ta", "Ta", "Ta", "Ta", "Ta", "N", "N", "N", "N", "Ta", "Ta", "Ta", "Ta", "N", "N", "N", "N", "Ta", "Ta", "Ta", "Ta", "N", "N", "N", "N", "Ta", "Ta", "Ta", "Ta", "Ta", "Ta", "Ta", "Ta", "Ta", "Ta", "Ta", "Ta", "Ta", "Ta", "Ta", "Ta", "N", "N", "N", "N", "Ta", "Ta", "Ta", "Ta", "N", "N", "N", "N", "Ta", "Ta", "Ta", "Ta", "N", "N", "N", "N", "Ta", "Ta", "Ta", "Ta", "Ba", "Ba", "Ba", "Ba", "Ba", "Ba", "Ba", "Ba", "Ba", "Ba", "Ba", "Ba", "Ba", "Ba", "Ba", "Ba", "Ba", "Ba", "Ba", "Ba", "Ba", "Ba", "Ba", "Ba", "Ba", "Ba", "Ba", "Ba", "Ba", "Ba", "Ba", "Ba"], "positions_angstrom": [[-5.989, 13.057, 14.54], [-4.084, 8.163, 14.537], [-2.156, 3.226, 14.543], [-7.922, 17.955, 14.546], [-8.609, 12.608, 14.076], [-6.688, 7.692, 14.077], [0.529, 7.689, 14.071], [2.472, 2.784, 14.075], [-5.664, 15.756, 13.653], [-3.737, 10.849, 13.643], [-1.811, 5.932, 13.651], [0.123, 1.019, 13.658], [-8.871, 10.659, 13.423], [-1.659, 10.658, 13.417], [0.269, 5.738, 13.425], [-10.805, 15.572, 13.424], [-6.756, 10.575, 13.103], [-4.833, 5.667, 13.101], [2.379, 5.666, 13.105], [-8.691, 15.491, 13.1], [-5.273, 12.099, 12.814], [-3.347, 7.186, 12.823], [-1.417, 2.268, 12.822], [-7.201, 17.008, 12.818], [-11.047, 13.673, 12.535], [-3.83, 13.675, 12.529], [-1.901, 8.758, 12.53], [0.027, 3.843, 12.533], [-8.91, 13.533, 12.215], [-6.979, 8.62, 12.213], [0.235, 8.623, 12.212], [2.166, 3.708, 12.215], [-6.759, 13.415, 11.917], [-4.83, 8.502, 11.916], [-2.9, 3.59, 11.919], [-8.689, 18.33, 11.92], [-9.108, 11.566, 11.37], [-1.89, 11.565, 11.368], [0.038, 6.65, 11.37], [-11.041, 16.477, 11.371], [-4.82, 11.352, 10.882], [-2.89, 6.438, 10.885], [-0.958, 1.524, 10.886], [-6.749, 16.265, 10.884], [-9.111, 14.382, 10.247], [-7.18, 9.469, 10.245], [0.037, 9.469, 10.244], [1.968, 4.556, 10.247], [-6.963, 14.279, 9.996], [-5.033, 9.366, 9.996], [-3.102, 4.453, 9.996], [4.115, 4.453, 9.996], [-12.043, 14.174, 9.728], [-4.826, 14.174, 9.728], [-2.895, 9.261, 9.728], [-0.965, 4.348, 9.728], [-8.641, 10.784, 9.438], [-1.424, 10.784, 9.438], [0.506, 5.871, 9.438], [-10.572, 15.697, 9.438], [-7.18, 12.318, 9.107], [-5.249, 7.405, 9.107], [1.968, 7.405, 9.107], [-9.111, 17.231, 9.107], [-5.054, 12.238, 8.883], [-3.124, 7.325, 8.883], [-1.193, 2.412, 8.883], [-6.985, 17.151, 8.883], [-10.132, 12.102, 8.646], [-2.916, 12.102, 8.646], [-0.985, 7.188, 8.646], [0.946, 2.275, 8.646], [-5.196, 10.282, 8.083], [-3.265, 5.369, 8.083], [3.951, 5.369, 8.083], [-7.127, 15.196, 8.083], [-8.314, 9.999, 7.452], [-1.098, 9.999, 7.452], [0.833, 5.086, 7.452], [-10.245, 14.912, 7.452], [-5.261, 13.086, 6.89], [-3.331, 8.173, 6.89], [-1.4, 3.26, 6.89], [-7.192, 17.999, 6.89], [-10.344, 12.981, 6.614], [-3.127, 12.981, 6.614], [-1.196, 8.068, 6.614], [0.734, 3.155, 6.614], [-8.208, 12.971, 6.505], [-6.277, 8.058, 6.505], [0.939, 8.058, 6.505], [2.87, 3.144, 6.505], [-6.653, 14.442, 6.042], [-4.723, 9.529, 6.042], [-2.792, 4.616, 6.042], [4.425, 4.616, 6.042], [-5.164, 15.969, 5.957], [-3.233, 11.056, 5.957], [-1.303, 6.143, 5.957], [0.628, 1.229, 5.957], [-8.397, 11.155, 5.5], [-1.181, 11.155, 5.5], [0.75, 6.242, 5.5], [-10.328, 16.068, 5.5], [-6.352, 10.836, 5.64], [-4.422, 5.922, 5.64], [2.795, 5.922, 5.64], [-8.283, 15.749, 5.64], [-7.198, 15.368, 16.841], [-5.369, 19.477, 16.169], [-9.218, 20.269, 16.821], [-7.369, 24.328, 16.17], [-14.523, 24.358, 16.137], [-11.145, 25.334, 16.815], [-18.233, 25.356, 16.833], [-3.388, 14.565, 16.164], [-4.972, 12.867, 20.507], [-3.887, 17.213, 20.2], [-8.233, 16.768, 20.465], [-7.107, 20.948, 20.556], [-11.516, 20.268, 20.581], [-10.399, 24.336, 20.608], [-14.745, 23.73, 20.504], [-13.683, 27.948, 20.283], [-6.592, 14.664, 24.058], [-5.576, 18.963, 24.058], [-9.844, 18.349, 24.058], [-8.828, 22.648, 24.058], [-13.097, 22.034, 24.058], [-12.08, 26.333, 24.058], [-16.349, 25.719, 24.058], [-2.323, 15.278, 24.058], [-4.966, 12.822, 27.599], [-3.949, 17.121, 27.599], [-8.218, 16.507, 27.599], [-7.202, 20.806, 27.599], [-11.471, 20.192, 27.599], [-10.454, 24.491, 27.599], [-14.723, 23.876, 27.599], [-13.706, 28.175, 27.599]]}, "work_of_adhesion_is_capped": "The calculated work to part is larger than the metal's own work of cohesion, so the work of adhesion is the latter. The work to part is the interface's, and a margin of under about 0.1 J/m² doesn't settle which would break first.", "notes_on_the_results": {"warnings": ["The first layer's atoms have moved sideways against one another by 1.6 Å in rms, so that layer has turned or rearranged under the rest of the film, and the results are for that structure. In PET-MAD this placing takes 1.83 J/m² to part, against a median of 1.82 for all 16."]}, "run_times": ["search of a film's placings with PET-MAD (140 atoms): 130 s on 16 vCPUs (AMD EPYC).", "r²SCAN+rVV10 relaxation of a slab, 6 runs (32 to 140 atoms): 71 to 1,332 s each on 16 vCPUs (AMD EPYC, Intel Xeon)."]}